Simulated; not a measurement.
{"formula": "NiCo2PdTe6", "space_group": "R3", "property": "magnetic ordering temperature, exchange couplings and magnons", "method": {"name": "r²SCAN linear response, with a classical Monte Carlo", "program": "The DFT code and UppASD 6.0.2"}, "notes": ["The spins are turned slightly, with all the electrons free to relax, and the energy is mapped on E = −Σ J e·e over pairs of unit vectors, so a positive J favours parallel spins.", "The Curie–Weiss temperature is much rougher than an ordering temperature, and can have the wrong sign where couplings compete.", "A coupling's neighbours are the number of such pairs that an atom of its first site has, on average.", "An element's sites are numbered as they come in the structure.", "The values leave out spin–orbit coupling.", "The remaining notes are on the crystal's structure and ground state.", "r²SCAN can give a metal moments that are too large, or that the real one lacks, and can choose the wrong order."], "caution": "Some of these results are doubtful; see the notes after them.", "values": {"curie_temperature_K": 265, "mean_field_temperature_K": 362, "curie_weiss_temperature_K": 362, "model_keeps_the_order": true, "magnon_bandwidth_meV": 388, "mean_spins_with_what_they_induce_μB": {"Co1": 0.86, "Co2": 0.9}, "chief_couplings": [{"pair": "Co1–Co2", "distance_Å": 4.77, "neighbours": 3, "J_meV": 11.7}, {"pair": "Co1–Co2", "distance_Å": 4.84, "neighbours": 3, "J_meV": 16.2}, {"pair": "Co1–Co2", "distance_Å": 10.93, "neighbours": 3, "J_meV": -0.6}, {"pair": "Co1–Co2", "distance_Å": 10.93, "neighbours": 3, "J_meV": 0.4}, {"pair": "Co1–Co1", "distance_Å": 6.68, "neighbours": 6, "J_meV": 1.6}, {"pair": "Co1–Co1", "distance_Å": 6.91, "neighbours": 6, "J_meV": -0.49}, {"pair": "Co2–Co2", "distance_Å": 6.68, "neighbours": 6, "J_meV": 1.9}]}, "structure": {"cell": {"a": 6.682, "c": 17.182}, "sites": [["Ni", "3a", 0, 0, 0], ["Co", "3a", 0, 0, 0.199], ["Co", "3a", 0, 0, 0.6956], ["Pd", "3a", 0, 0, 0.4979], ["Te", "9b", -0.0179, 0.3378, 0.935], ["Te", "9b", 0.0406, 0.6817, 0.7646]], "relaxed_in": "r²SCAN", "starting_structure": "a calculated one from the Alexandria database"}, "ground_state": {"method": "r²SCAN", "program": "dft", "energy_above_hull_meV_per_atom": 80, "magnetic_order": "ferromagnetic"}, "notes_on_the_results": {"notes": ["In this calculation it is a metal. The moment on Ni (0.22 μB) counts as induced, and not as a spin. Induced moments are by Hirshfeld's partitioning.", "All of one atom's couplings add up to: Co1 +90.4, Co2 +96.7 meV. The model fades them out between 12 and 24 Å, and each sum is of the faded ones, though the chief couplings are given whole.", "In the model this order is stable against every small turn, so no spiral, canting or other order lies lower.", "Moments this small change their size as they turn, which the model leaves out, so the temperatures may be wrong by a factor of two or more.", "The magnons are from linear spin-wave theory without anisotropy, and the stiffness D of ħω = Dq² is 752 meV Å², the geometric mean of three principal values that run from 450 to 970. That is an exchange stiffness A of 2.4 pJ/m. But the long waves depend too much on distant couplings for that to be given as a value. The higher magnons would be broadened by the electrons' spin flips. The model holds these small moments at a fixed size, so its magnons may be far off.", "The response is on a k-mesh of 432 points, with a smearing of 0.1 eV.", "A metal's distant couplings converge slowly. In our test on 142 metals of up to 16 atoms, by the force theorem, a k-mesh 1.5 times as fine, with the couplings faded out by 36 Å, changed the mean-field temperature by a median 1%. It changed those stiffnesses and magnon speeds that we would give as values by a median 3%, and one in ten by over 14%, and it reversed the order's stability against small turns in 9 of the metals."]}, "run_times": {"this_property": ["r²SCAN single point (10 atoms, 4×4×4 k-mesh, spin-polarised, light settings): 17 s on 4 vCPUs (AMD EPYC).", "r²SCAN single point with exchange couplings (10 atoms, 432 k-points, spin-polarised): 11 min on 16 vCPUs (Intel Xeon).", "UppASD, classical Heisenberg Monte Carlo temperature scan with the model's ground state and spin waves (2 spins and 493 couplings per cell, supercells of some thousands of spins): 4.2 min on 2 vCPUs (AMD EPYC).", "Together these used 3.1 vCPU-hours."]}}